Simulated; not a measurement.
{"formula": "LaS2", "space_group": "Pnma", "property": "point defect", "of": {"defect": "Br on S's site", "site": ["S", "4c", 0.3939, 0.25, 0.1432]}, "method": {"name": "HSE06 supercell at one k-point, with the atoms held where r²SCAN left them after a search in PBEsol, and corrected for its size", "program": "VASP 6.6.1, with our DFT code for the band gap and the permittivities, and pydefect 0.10.1 for the correction"}, "notes": ["Charges from +1 to −1 were calculated, in a supercell of 96 atoms whose images lie 11.7 Å apart. There, at one mean-value k-point, away from Γ, VASP relaxed twelve defect structures with PBEsol, and then, with r²SCAN, the best at each charge that the defect held. A relaxation stops, often at its first step in the second functional, once it is predicted to gain under 4 meV more in the first or 8 meV in the second, and that gain is counted. One that runs out of steps may have up to 50 meV left. The size correction (after Kumagai and Oba) uses a static permittivity of 16.3 to 19.6 by axis. Of three sites it is on the one that is lowest at a charge of +1, by 0.04 and 0.24 eV in PBEsol. Its other charges were started only there, and on another site its levels may differ.", "Only the nearest neighbours are listed, so longer bonds may be left out.", "A shallow level's depth isn't the hybrid's own, since the model takes its mass and permittivity from the study in r²SCAN."], "caution": "Some of these results are doubtful; see the notes after them.", "values": {"host_band_gap_eV": 1.3, "stable_charges": [1, 0], "transition_levels": [{"charges": "+1/0", "above_valence_band_eV": 1.29, "below_conduction_band_eV": 0.02, "kind": "shallow donor"}]}, "structure": {"cell": {"a": 8.185, "b": 16.42, "c": 4.165}, "sites": [["La", "8d", 0.1301, 0.1116, 0.2161], ["S", "4c", 0.0995, 0.25, 0.6591], ["S", "4c", 0.3939, 0.25, 0.1432], ["S", "8d", 0.1255, 0.5672, 0.2378]], "relaxed_in": "r²SCAN", "starting_structure": "a calculated one from the Materials Project"}, "ground_state": {"method": "r²SCAN", "program": "our DFT code", "energy_above_hull_meV_per_atom": 0, "magnetic_order": "none"}, "notes_on_the_results": {"notes": ["VASP then ran HSE06 on four of the defect's structures and on the perfect cell, with the atoms held. Those are the states that were stable in r²SCAN or might become so, and the hybrid hasn't tested any other charge. The valence-band top is the perfect cell's highest level, moved by r²SCAN's step from its k-point to the true top, and the gap of 1.3 eV is HSE06's by our DFT code.", "As the Fermi level rises through the gap, the defect's charge goes from +1 to 0. (+1/0) is shallow: no deeper state of its electron was found, and a hydrogen-like model with a calculated band mass of 0.44 free-electron masses binds it by roughly 0.018 eV. No negative state was found to be stable in the gap (though the crossing (+1/−1) lies only 0.21 eV inside the conduction band).", "Counting from the valence-band top, the study from r²SCAN's energies, in the same gap, has (+1/0) shallow, about 0.018 eV from the conduction-band bottom by a hydrogen-like model.", "At a charge of +1, it has 6 S at 3.05 to 3.43 Å and 4 La at 3.15 Å, where S had 6 S at 2.10 to 3.45 Å and 4 La at 3.04 to 3.15 Å, and one S atom has moved 0.9 Å away from the defect's site.", "Much of the conduction-band bottom lies on La, whose 4f levels r²SCAN misplaces, so the defect's levels are less sure than usual.", "These further numbers aren't settled. Another state at a charge of 0 isn't counted, since some of the charge is in a band. If it is counted, then by HSE06's own states, at +1, 0 and −1, (+1/0) lies 0.23 eV inside the conduction band. The energy of so spread an electron depends on the cell. At its one k-point, the perfect crystal's lowest empty level lies 0.40 eV above the conduction-band bottom, and the electron gains up to 0.06 eV by exchange with itself.", "The remaining notes are on the crystal's structure and ground state.", "The crystal's relaxation began in space group Pna2_1 with 24 atoms in the primitive cell, and ended within 0.03 Å of the higher symmetry of space group Pnma.", "At its size, the gap in r²SCAN is typically 20 to 40% too narrow, by our tests, and can be under half the real one."], "on_the_method": {"known_error": "Twenty donors' levels were 0.13 eV from measured ones on average, but the eight deeper than 0.1 eV were 0.3 off and the worst 1.2."}}, "run_times": {"this_property": ["Our DFT code, r²SCAN single point (24 atoms, 16 k-points): 20 s on 4 vCPUs (AMD EPYC).", "Our DFT code, HSE06 single point with band energies (24 atoms, 30 k-points, bands at 1 k-point): 3.4 min on 32 vCPUs (AMD EPYC).", "Our DFT code, r²SCAN single point with band energies (24 atoms, 32 k-points, bands at 4 k-points): 36 s on 4 vCPUs (AMD EPYC).", "Our DFT code, r²SCAN DFPT Γ-point phonons, permittivity and Born charges with their ground state (24 atoms, 40 k-points, further k-points of its own for the field's response): 2.6 min on 16 vCPUs (AMD EPYC).", "pydefect, finite-size charge corrections, 13 runs: 2 to 3 s each on 4 vCPUs (AMD EPYC), summing to 30 s.", "Its runs, timed or not, include those on the perfect crystal, and the semilocal search for the defect's structures."]}}